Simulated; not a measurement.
{"formula": "MoO2(TeO3)", "space_group": "Cc", "property": "spin–orbit splittings at the band edges", "method": {"name": "r²SCAN with spin–orbit coupling", "program": "dft", "known_error": "In our tests on 11 semiconductors with no atom heavier than tellurium, r²SCAN's split-off energies were typically 5% under the measured ones (in Carrier and Wei, arXiv:cond-mat/0403409), while its gaps are usually too narrow, and its spin splittings have had only one test against measurement (Sakano et al., arXiv:1205.3005)."}, "notes": ["The bands, and so the gap, were made self-consistent with spin–orbit coupling, with no atom moved.", "Coordinates of k are in the reciprocal axes of the conventional cell.", "The remaining notes are on the crystal's structure and ground state.", "The gap in r²SCAN is typically 20 to 30% too narrow, by our tests."], "values": {"r²SCAN_gap_without_the_coupling_eV": 2.39, "r²SCAN_gap_with_the_coupling_eV": 2.37, "valence_top_at": "near k = (0, 0, 0.08)", "conduction_bottom_at": "near k = (0.83, 0, 0)", "valence_spin_splitting_meV": 2, "valence_spin_splitting_coefficient_α_eV_Å": 0.06, "conduction_spin_splitting_meV": 21}, "structure": {"cell": {"a": 8.548, "b": 6.624, "c": 7.639, "beta": 111.62}, "sites": [["Mo", "4a", 0, 0.0122, 0], ["Te", "4a", 0.021, 0.465, 0.3025], ["O", "4a", 0.0216, 0.2882, 0.1049], ["O", "4a", 0.2113, 0.036, 0.608], ["O", "4a", 0.2498, 0.4433, 0.4473], ["O", "4a", 0.4459, 0.2263, 0.941], ["O", "4a", 0.4844, 0.4226, 0.2736]], "relaxed_in": "r²SCAN", "starting_structure": "a calculated one from the Alexandria database"}, "ground_state": {"method": "r²SCAN", "program": "dft", "energy_above_hull_meV_per_atom": 47, "magnetic_order": "none"}, "notes_on_the_results": {"notes": ["Without the coupling, neither edge is a threefold level that lies clear of the other bands, so no split-off energy is given.", "Spins at the valence edge: the band's two branches lie 1.9 meV apart. The edge lies 0.074 Å⁻¹ from Γ, where time reversal makes them meet, and under 1 meV higher than the band there. Near Γ they part by 2αk, with a linear coefficient α of 0.06 eV Å roughly across [0 0 1] and next to nothing along it. The edge was found in a direction in which α is under 0.05 eV Å. The spins mix Rashba's pattern with Dresselhaus's. Their component along any one axis makes up at most 52% of their squared length, with each direction of k weighted by its splitting squared. Rashba's pattern makes up 48% of the spins' squared length, with the same weights.", "Spins at the conduction edge: the band's two branches lie 21 meV apart. The edge lies 0.132 Å⁻¹ from the zone-boundary point k = (1, 0, 0), where time reversal makes them meet, and 12 meV lower than the band there. The mean of the two branches is lower at the edge too, and without the coupling the edge already lies 0.11 Å⁻¹ from that point. So it has been moved by something besides the splitting, and no linear coefficient describes it. Close to that point the band's branches part by 2αk, with α of 0.11 eV Å along [2 0 1] and next to nothing across it, which doesn't count as the edge's."]}, "run_times": {"this_property": ["r²SCAN+SOC single point with band energies (14 atoms, 48 k-points, with a search for the band edges over many further k-points): 42 s on 16 vCPUs (Intel Xeon)."]}}